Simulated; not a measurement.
{"formula": "K3AlF6", "space_group": "I4/m", "property": "relaxed structure and ground state", "method": {"name": "rev-vdW-DF2", "program": "VASP 6.6.1", "in_general": "The crystal is relaxed with density functional theory in VASP, a plane-wave PAW code, using rev-vdW-DF2, a nonlocal van der Waals functional, with spin. DFT starts from a learned potential's guess (PET-MAD or PET-OMat) where that lies near the starting structure, and from the starting structure too where the guess goes far. A few collinear magnetic orders are tried wherever a moment survives, and the relaxation keeps the starting symmetry unless such an order lowers it. All this is at 0 K, for perfectly ordered crystals, without zero-point energy, spin–orbit coupling or a Hubbard U. VASP gives the energies, forces and stresses, and our own optimiser moves the atoms and the cell, with the stress corrected for the finite cutoff.", "caveats": ["This is β-K₃AlF₆, which is stable only when hot. The form at room temperature is a far larger superstructure, with other rotations of the AlF₆ octahedra."]}, "values": {"volume_Å3_per_atom": 15.29, "density_g_per_cm3": 2.81, "formation_energy_eV_per_atom": -3.304, "band_gap_eV": 6.61, "least_direct_gap_eV": 6.61, "magnetic_order": "none"}, "structure": {"cell": {"a": 13.324, "c": 8.61}, "sites": [["K", "2a", 0, 0, 0], ["K", "4d", 0, 0.5, 0.25], ["K", "8h", 0.237, 0.4119, 0], ["K", "16i", 0.1058, 0.2151, 0.2262], ["Al", "2b", 0, 0, 0.5], ["Al", "8h", 0.0926, 0.6959, 0], ["F", "4e", 0, 0, 0.2897], ["F", "8h", 0.0387, 0.3481, 0], ["F", "8h", 0.0455, 0.8234, 0], ["F", "8h", 0.1365, 0.5686, 0], ["F", "8h", 0.2219, 0.7454, 0], ["F", "8h", 0.3756, 0.562, 0], ["F", "16i", 0.0941, 0.698, 0.2135]], "relaxed_in": "rev-vdW-DF2", "starting_structure": "a calculated one from the Materials Project", "before_relaxation": {"space_group": "I4/m", "cell": {"a": 13.239, "c": 8.56}, "sites": [["K", "2a", 0, 0, 0], ["K", "4d", 0, 0.5, 0.25], ["K", "8h", 0.2368, 0.412, 0], ["K", "16i", 0.1064, 0.2148, 0.226], ["Al", "2b", 0, 0, 0.5], ["Al", "8h", 0.0927, 0.6957, 0], ["F", "4e", 0, 0, 0.2902], ["F", "8h", 0.0385, 0.3467, 0], ["F", "8h", 0.0479, 0.8236, 0], ["F", "8h", 0.1353, 0.5682, 0], ["F", "8h", 0.2222, 0.7432, 0], ["F", "8h", 0.3762, 0.5618, 0], ["F", "16i", 0.0942, 0.6976, 0.2126]]}}, "notes_on_the_results": {"notes": ["Relaxed K₃AlF₆: space group I4/m, 50 atoms in the primitive cell, 15.29 Å³ per atom, 2.81 g/cm³", "Neighbours: K1 has 6 F (4 at 2.43 and 2 at 2.49 Å) [KF₆ octahedron]. K2 has 12 F (4 at 2.94, 4 at 2.96 and 4 at 3.00 Å) [KF₁₂ cuboctahedron]. K3 has 7 F at 2.48 to 2.78 Å [distorted KF₇ pentagonal bipyramid]. K4 has 11 F at 2.71 to 3.24 Å. Al1 and Al2 have 6 F at 1.79 to 1.85 Å [AlF₆ octahedron]. F1 and F4 have 1 Al at 1.79 to 1.81 Å and 5 K (1 at 2.48 to 2.49 and 4 at 2.96 to 3.24 Å). F2 has 1 Al at 1.84 Å and 5 K (3 at 2.78 and 2 at 3.00 Å). F3 and F7 have 1 Al at 1.81 to 1.84 Å and 5 K (1 at 2.43 to 2.52 and 4 at 2.85 to 3.13 Å). F5 has 1 Al at 1.84 Å and 5 K (1 at 2.54, 2 at 2.78 and 2 at 3.12 Å). F6 has 1 Al at 1.85 Å and 4 K (2 at 2.71 and 2 at 2.72 Å). The shortest K–Al distance is 3.49 Å and K–K 3.55 Å.", "Formation energy: −3.304 eV per atom, from bcc K (space group Im-3m), fcc Al (space group Fm-3m) and F₂ molecules.", "Magnetism: no moments survive from a start with parallel spins.", "Band gap (rev-vdW-DF2): 6.61 eV, direct, at Γ."]}, "run_times": {"this_calculation": ["The learned potential PET-MAD, first guess at the structure, which DFT may not use (50 atoms): 13 s on 4 vCPUs (Intel Xeon).", "VASP, rev-vdW-DF2 single point, 2 runs (50 atoms): 4.7 min (3×3×3 k-mesh, spin-polarised, light settings) and 6.2 min (32 k-points) on 32 vCPUs (AMD EPYC).", "The learned potential PET-OMat, finite-difference Hessian to precondition DFT's relaxation (50 atoms): 11 s on 4 vCPUs (Intel Xeon).", "VASP, rev-vdW-DF2 relaxation (50 atoms, 3×3×3 k-mesh, 3 steps): 10 min on 32 vCPUs (AMD EPYC).", "VASP, rev-vdW-DF2 single point with band energies (50 atoms, 3×3×3 k-mesh, bands at 42 k-points): 16 min on 32 vCPUs (AMD EPYC).", "Together these used 20 vCPU-hours."]}}